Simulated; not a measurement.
{"formula": "Sr2BiOsO6", "space_group": "C2/m", "property": "magnetic ground state among collinear orders", "method": {"name": "r²SCAN", "program": "dft", "known_error": "On insulators without a U in our tests, it told rightly whether a magnet has a net moment or is an antiferromagnet in 124 of 135, missed measured ordered moments by 0.4 μB on average, and gave an order to 9 of 22 that really have none. Its competing phases and elements may have used any of our builds. Put on one zero, their energies agreed within 0.13 meV per atom in nine of ten, but about one magnetic run in fifty ended in another state."}, "notes": ["The moments are spins alone, and a site's is that within a sphere whose radius is about 0.4 of its atom's shortest bond. That holds only a third to three quarters of a 4d or 5d ion's spin.", "A label such as O1 counts that element's sites, in the structure's order.", "The values with spin–orbit coupling rest on a further run, with no atom moved and the spins started along c. All the others leave it out.", "With spin–orbit coupling a gap in r²SCAN is usually too narrow, so it needn't be nearer the real one than the gap without.", "The magnetic orders were compared without spin–orbit coupling, which is strong on Os, and can change which is lowest."], "caution": "Some of these results are doubtful; see the notes after them.", "values": {"magnetic_order": "antiferromagnetic", "kind_of_order_is_decided_in_this_method": true, "net_moment_μB_per_formula_unit": 0.0, "site_moments_μB": {"Os": [1.37, -1.37], "O1": [0.1, -0.1], "O2": [0.1, -0.1]}, "with_spin_orbit": {"sizes_of_spin_moments_μB": {"Os": 1.31}}, "without_it_on_the_same_k_points": {"sizes_of_spin_moments_μB": {"Os": 1.38}}, "list_of_orders": [{"order": "the ground state's order (spins opposed in all of the Os–Os pairs at 5.81 Å, none at 5.84 Å and 2/3 at 5.96 Å)", "energy_meV_per_magnetic_atom": -38}, {"order": "spins opposed in half of the Os–Os pairs at 5.81 Å, all at 5.84 Å and 1/3 at 5.96 Å", "energy_meV_per_magnetic_atom": -34}, {"order": "spins opposed in none of the Os–Os pairs at 5.81 Å, none at 5.84 Å and all at 5.96 Å", "energy_meV_per_magnetic_atom": -32}, {"order": "spins opposed in half of the Os–Os pairs at 5.81 Å, all at 5.84 Å and 2/3 at 5.96 Å", "energy_meV_per_magnetic_atom": -31}, {"order": "parallel spins", "energy_meV_per_magnetic_atom": 0}]}, "structure": {"cell": {"a": 10.041, "b": 5.844, "c": 5.959, "beta": 124.22}, "sites": [["Sr", "4i", 0.2446, 0, 0.7287], ["Bi", "2a", 0, 0, 0], ["Os", "2d", 0, 0.5, 0.5], ["O", "4i", 0.275, 0, 0.1768], ["O", "8j", 0.0569, 0.2646, 0.3312]], "relaxed_in": "r²SCAN", "starting_structure": "a calculated one, made by putting other elements into a structure from the Materials Project or the Crystallography Open Database and relaxing it with the learned potential PET-OMat"}, "ground_state": {"method": "r²SCAN", "program": "dft", "energy_above_hull_meV_per_atom": 29}, "notes_on_the_results": {"notes": ["By their coarse meshes of k-points, the list's energies can be several meV off.", "Spins are opposed in all of the Os–Os pairs at 5.81 Å and in none at 5.84 Å. The spins form alternating (100) layers, 4.2 Å apart.", "This is the lowest state found from seven collinear starts. The list's distances and energies, per Os, are from rougher runs with fewer k-points, on the structure relaxed from parallel spins. With the full k-points, and relaxed only where that promised a gain, this state lies 38 meV per Os below parallel spins. Relaxing this order promised next to no gain, so its structure is the one to which the parallel start relaxed. The list leaves out further states, from −26 up.", "Without a U, the gap in r²SCAN of a compound with moments on an open d shell can be several times too narrow."]}}